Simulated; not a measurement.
{"formula": "CuSnF6", "space_group": "P-1", "property": "surface energy and band edges", "of": {"face": "(0 1 0)", "termination": "F, with 2 F at 1.31 Å beneath it as cut"}, "method": {"name": "r²SCAN on a slab, with HSE06 for the band edges that are marked so", "program": "dft", "known_error": "Magnets with a gap are untested, and on ten faces of other crystals ionisation energies were on average 0.8 eV too low in r²SCAN and 0.4 eV off in HSE06, and up to 1.7 and 1.1 too low."}, "notes": ["The slab was started in the crystal's magnetic order, and no other was tried at the face.", "The moments are sizes, for each element's outermost atoms, however deep those lie. Each is within a sphere whose radius is about 0.4 of its atom's shortest bond, so a change in that bond at the face changes the value by that alone.", "The cut breaks 7.4 Cu–F (2.21 Å) bonds per nm², for the two new faces together.", "The slab's atoms weren't shaken in DFT, so any distortion that orders the orbitals at the face may have been missed. In our tests with a U on six faces whose ions have a choice of orbitals, shaking lowered two surface energies, by 12 and 23%.", "The slab is bare and stoichiometric. A learned potential (PET-OMat) chose its cut and starting positions, from which r²SCAN relaxed it, with its middle held. A reconstruction may have been missed.", "The values leave out spin–orbit coupling.", "The remaining notes are on the crystal's structure and ground state.", "r²SCAN can choose the wrong magnetic order, or give one to a crystal that really has none."], "caution": "The crystal's structure or ground state is in some doubt; see the notes after the results.", "structure": {"cell": {"a": 5.023, "b": 5.081, "c": 5.404, "alpha": 63.18, "beta": 89.68, "gamma": 62.08}, "sites": [["Cu", "1a", 0, 0, 0], ["Sn", "1f", 0.5, 0, 0.5], ["F", "2i", 0.1212, 0.1247, 0.2484], ["F", "2i", 0.2435, 0.1371, 0.7519], ["F", "2i", 0.4056, 0.4703, 0.2645]], "relaxed_in": "r²SCAN", "starting_structure": "a measured one from the Crystallography Open Database", "slab": {"atoms": 80, "thickness_A": 19.3, "surface_cell": {"a": 5.02, "b": 10.81, "gamma": 90.3}}}, "values": {"surface_energy_J_per_m2": 0.25, "ionisation_energy_eV": 8.48, "electron_affinity_eV": 7.34, "ionisation_energy_hse06_eV": 10.49, "electron_affinity_hse06_eV": 5.89, "gap_at_face_eV": 1.15, "tensile_surface_stress_averaged_over_directions_N_per_m": 0.2, "outer_atoms_move_out_from_slab_middle_A": {"F": -0.01}, "moment_within_spheres_of_topmost_atoms_μB": {"Cu": 0.79}, "their_moment_within_spheres_in_the_crystal_μB": {"Cu": 0.8}}, "ground_state": {"method": "r²SCAN", "program": "dft", "energy_above_hull_meV_per_atom": 0, "magnetic_order": "antiferromagnetic", "kind_of_order_is_decided_in_this_method": false}, "notes_on_the_results": {"notes": ["The remaining notes are on the crystal's structure and ground state.", "The magnetic order is undecided, since the lowest states are too close to rank with confidence.", "The gap depends on the order: in r²SCAN and on the same k-points, another state, with a net moment of 1.0 μB per formula unit, has a gap that is 0.14 eV narrower.", "Without a U, the gap in r²SCAN of a compound with moments on an open d shell can be several times too narrow."]}, "run_times": {"this_property": ["The learned potential PET-OMat, first guess at the structure, which DFT may not use (16 atoms): 10 s on 4 vCPUs (Intel Xeon).", "The learned potential PET-OMat, screening and relaxations of candidate slabs, 5 runs: from 10 s (at most 96 atoms) to 8.8 min (at most 96 atoms, 12 faces) on 16 vCPUs (AMD EPYC), summing to 20 min.", "r²SCAN relaxation in a fixed cell, 6 runs (spin-polarised, cell with vacuum): from 39 s (48 atoms, 8 k-points, 6 steps) to 7.3 min (176 atoms, 5 k-points, 8 steps) on 16 vCPUs (AMD EPYC), summing to 15 min.", "r²SCAN single point, 13 runs (spin-polarised): from 8 s (16 atoms, 56 k-points) to 7.9 min (176 atoms, 12 k-points, cell with vacuum) on 16 vCPUs (AMD EPYC), summing to 18 min.", "r²SCAN single point with band energies, 3 runs (spin-polarised, cell with vacuum): from 2.1 min (80 atoms, 8 k-points, bands at 22 k-points) to 14 min (176 atoms, 12 k-points, bands at 14 k-points) on 16 vCPUs (AMD EPYC), summing to 20 min.", "r²SCAN single point with band energies (16 atoms, 32 k-points, bands at 1 k-point, spin-polarised): 17 s on 4 vCPUs (AMD EPYC).", "HSE06 single point with band energies (16 atoms, 32 k-points, bands at 2 k-points, spin-polarised): 49 s on 16 vCPUs (AMD EPYC).", "HSE06 single point, 2 runs (48 atoms, 6 k-points, spin-polarised, cell with vacuum): 46 to 56 min each on 16 vCPUs (AMD EPYC).", "HSE06 single point (112 atoms, 4 k-points, spin-polarised, cell with vacuum): 6.8 h on 32 vCPUs (Intel Xeon).", "HSE06 single point, with its SCF unconverged (112 atoms, 4 k-points, spin-polarised, cell with vacuum): 78 min on 32 vCPUs (Intel Xeon).", "Together these used 307 vCPU-hours.", "These runs were for 3 cuts of its faces together."]}}